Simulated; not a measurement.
{"formula": "GdRhIn", "space_group": "P-62m", "property": "Bader charges", "method": {"name": "r²SCAN, with Bader's analysis of the density", "program": "our DFT code", "known_error": "In our tests on over 100 crystals, our DFT code's and VASP's mean charges of an element differed by 0.01 e in the median, and by about 0.3 e at most, in perchlorates, where our DFT code's match a calculation with all the electrons."}, "notes": ["Sites are numbered by element in the order of the structure's list, and are given only where an element's atoms differ by 0.05 e or more.", "A Bader charge is not an oxidation state: in a salt it's usually smaller, and in an alloy it also counts how the atoms share the space.", "Our own script averages the atoms' charges, and gives any maximum of the density on a bond between two like atoms of a non-metal or metalloid to those atoms.", "Electrons between the atoms, as in an electride, count as an atom's unless the density has a maximum there.", "The remaining notes are on the crystal's structure and ground state.", "A real form can lie above another if it is made at high pressure or temperature. DFT can also misrank two forms, as r²SCAN puts rutile above anatase, and hcp Co above bcc.", "r²SCAN can choose the wrong magnetic order in a metal."], "caution": "The crystal's structure or ground state is in some doubt; see the notes after the results.", "structure": {"cell": {"a": 7.501, "c": 3.964}, "sites": [["Gd", "3f", 0.4086, 0, 0], ["Rh", "1a", 0, 0, 0], ["Rh", "2d", "1/3", "2/3", 0.5], ["In", "3g", 0.7463, 0, 0.5]], "relaxed_in": "r²SCAN", "starting_structure": "a measured one from the Crystallography Open Database"}, "values": {"mean_charges_e": {"Gd": 1.5, "Rh": -1.44, "In": -0.06}, "charges_of_unlike_sites_e": {"Rh1": -1.29, "Rh2": -1.51}, "mean_basin_volumes_Å3": {"Gd": 17.9, "Rh": 24.6, "In": 21.8}}, "ground_state": {"method": "r²SCAN", "program": "our DFT code", "energy_above_hull_meV_per_atom": 9, "magnetic_order": "antiferromagnetic", "kind_of_order_is_decided_in_this_method": false}, "notes_on_the_results": {"notes": ["The remaining notes are on the crystal's structure and ground state.", "The crystal lies 9 meV per atom above another structure of this formula, one built by analogy with a form of LuRhIn, in space group Pnma.", "The magnetic order is undecided, since the lowest states are too close to rank with confidence."]}, "run_times": {"this_property": ["Our DFT code, r²SCAN single point with Bader charges (18 atoms, 7×7×7 k-mesh, spin-polarised): 2.0 min on 16 vCPUs (AMD EPYC)."]}}